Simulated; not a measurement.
{"film": "amorphous InGaZnO₄ (cooled at 270 K/ps)", "defect": "an oxygen vacancy", "method": "Plane-wave PAW DFT in VASP 6.6.1, with the potentials In_d, Ga_d_GW, Zn, O and H, at 450 eV, in a periodic amorphous cell of about 72 metal atoms, made self-consistent at the one k-point (¼, ¼, ¼). Each run begins with a rough one in PBEsol, which in a charged cell gives a BRMIX warning, as it starts from neutral atoms. Every run is a single point at a structure that r²SCAN relaxed in our DFT code, in a cell that a learned potential had quenched. A defect's structure is a minimum from a search about one site. It needn't be the lowest there, nor its charge the stable one. The cell has one defect for about 100 O, and a uniform background cancels any charge. Its O are matched to the perfect film's by the least movement, which also names any vacant site, and a distance from the defect is from the nearest of that site and its H. r²SCAN and LAK are meta-GGAs, and HSE06 is a screened hybrid. A hyperfine coupling, as ESR or ENDOR sees it, is between the cell's one unpaired electron and a nucleus, with the atoms at rest, scalar relativity and no spin–orbit coupling. It has an isotropic (Fermi contact) part and a dipolar one, and its principal values include both. The core's polarisation is included for O, and left out for the metals. The nuclear g-factors are 5.586 for ¹H, −0.758 for ¹⁷O, 1.231 for ¹¹⁵In, 1.344 for ⁶⁹Ga and 0.350 for ⁶⁷Zn, from PySCF's table. An atom's spin is that within its own sphere, so the atoms' spins add up to less than one, and H's small sphere holds only about 37% of a neutral H atom's. The spread is the share of the atoms over which the spin lies, by the participation ratio of their spins' sizes. The pattern's standard deviation is that in field of all the ESR lines together, resolved splittings included, from the couplings of all the cell's In, Ga and H, taken as those isotopes, over all directions, at a g of 2 and in a much greater field. It isn't one line's width, and where one nucleus gives most of it, ESR may see separate lines. In, Ga and Zn count as bonded to O within 2.65, 2.35 and 2.5 Å, and to H within 2.45, 2.2 and 2.25, and H to O within 1.3.", "film's_making": "The film is modelled by 8 cubic, periodic and stoichiometric cells of 168 atoms, with no surface and no hydrogen of their own. A learned potential cooled each from a melt, at 270 K/ps from 1,900 to 700 K, at no pressure. r²SCAN relaxed the cells to zero pressure, though a cube keeps a shear stress of about 1 GPa, and aged them: it put a vacancy (neutral, and +2) or a proton at each O, or a hydride beside each metal atom, relaxed, undid that and relaxed again, and kept any form that was over 0.04 eV lower with no O–O or metal–metal bond. A wider search can still find lower ones. A sputtered or ALD film isn't made so, and its structure may differ.", "known_errors": "Such a form is almost never the stable one, and many sites have none. Of about 2,100, 99% lay over the mean of the two neighbouring charges in HSE06, and a neutral H atom by 1.7 to 3.2 eV. In eight small radicals in r²SCAN, each element's largest principal values were on average within 3% of those of PySCF with all electrons. In another, whose spin lies in a p orbital of O, r²SCAN's isotropic part there was 50% too large, and HSE06's 4%. At a Zn with spin in its d shell, the core's term that is left out can exceed the isotropic coupling. In six defects' cells in r²SCAN, four k-points moved the largest isotropic coupling by at most 3%, though in three the gap closed, so a larger cell, which wasn't tried, might not hold the electron so. LAK's and HSE06's values are at r²SCAN's structure, and would differ at their own. No second code has repeated a film.", "lab_check": "Against the largest principal values at ten nuclei, of interstitial Zn in ZnSe, H in CaF₂, muonium in MgO and the radicals ZnH, GaO and InO, HSE06's median miss was 5%, with eight within 30%, which passes our bars of 15% and three quarters. r²SCAN's was 5%, and LAK's 6%. But the only Ga and In among them, in GaO and InO, were 46 and 68% too small in HSE06, 30 and 44% in r²SCAN, and 10 and 12% in LAK. We found no measured coupling of a vacancy, or in a film.", "series": "Hyperfine couplings: oxygen vacancies in amorphous InGaZnO₄ (cooled at 270 K/ps)", "cell": {"name": "cell 8, site 107", "atoms_with_no_defect": "In24 Ga24 Zn24 O96", "side_Å": 12.96, "film's_density_g/cm³": 5.75}, "charge": "+1", "metals_about_the_vacant_site_in_the_perfect_film": "InZn2", "atoms_within_4_Å_of_the_defect_or_described_below,_by_their_numbers_in_this_cell,_xyz_in_Å": "the vacant site: 0.00 0.00 0.00; Zn 69: 0.84 -1.04 1.41; Zn 51: 1.42 1.35 -0.57; In 2: -2.20 -1.39 -0.56; O 76: -2.53 0.56 -1.16; O 77: -0.74 -2.60 -1.27; O 152: 1.38 0.19 2.87; O 140: 2.22 0.66 -2.21; O 90: -0.34 -2.36 2.16; O 79: 0.72 3.18 -0.59; O 102: 2.14 -2.51 1.44; Ga 46: 2.23 1.74 2.25; Zn 49: 0.71 0.94 -3.42; O 83: 3.11 1.79 0.53; O 116: -0.69 -0.36 -3.59; O 75: 0.75 2.77 2.39; O 115: -3.53 -1.08 1.02; O 156: -0.57 2.35 -3.02; Zn 61: -0.05 -2.25 -3.16; In 21: -0.42 1.12 4.10", "about_this_form": ["The perfect film here is a lower form of the cell, to which the search for this defect led."], "electrons": "one more than O²⁻, OH⁻, H⁻ and H₂ need", "spin's_spread": {"r²SCAN": 0.052, "LAK": 0.053, "HSE06": 0.044}, "atom_with_the_most_spin_in_its_sphere": {"r²SCAN": "Zn 51", "LAK": "Zn 51", "HSE06": "Zn 51"}, "nuclei,_which_are_any_H_and_the_atoms_with_the_most_spin_or_contact_density": [{"nucleus": "⁶⁷Zn of atom 51", "neighbours": "O at 1.95, 1.96 and 2.07 Å; nearest metal Ga at 2.96 Å", "from_the_defect_Å": 2.04, "in_the_perfect_film": "O at 1.89, 1.98, 1.99 and 2.18 Å; nearest metal Zn at 2.91 Å", "moved_from_there_Å": 0.23, "spin_in_s,_p_and_d": {"r²SCAN": "0.063 0.045 0.002", "LAK": "0.063 0.046 0.003", "HSE06": "0.067 0.046 0.003"}, "isotropic_coupling_MHz": {"r²SCAN": 292, "LAK": 279, "HSE06": 296}, "principal_values_MHz": {"r²SCAN": [283, 285, 308], "LAK": [269, 272, 297], "HSE06": [286, 288, 312]}}, {"nucleus": "⁶⁷Zn of atom 69", "neighbours": "O at 1.93, 1.97 and 1.98 Å; nearest metal Ga at 2.93 Å", "from_the_defect_Å": 1.94, "in_the_perfect_film": "O at 1.87, 1.93, 2.03 and 2.04 Å; nearest metal Zn at 2.91 Å", "moved_from_there_Å": 0.14, "spin_in_s,_p_and_d": {"r²SCAN": "0.056 0.047 -0.001", "LAK": "0.056 0.048 0.000", "HSE06": "0.059 0.048 0.000"}, "isotropic_coupling_MHz": {"r²SCAN": 254, "LAK": 244, "HSE06": 257}, "principal_values_MHz": {"r²SCAN": [245, 247, 270], "LAK": [234, 236, 261], "HSE06": [248, 249, 273]}}, {"nucleus": "¹⁷O of atom 152", "neighbours_(and_how_many_O_each_metal_has)": "Ga at 1.88 Å (4 O), Zn at 1.98 Å (3 O), Zn at 2.04 Å (4 O), In at 2.37 Å (5 O)", "from_the_defect_Å": 3.19, "in_the_perfect_film": "Ga at 1.87 Å (4 O), Zn at 1.99 Å (5 O), Zn at 2.03 Å (4 O), In at 2.29 Å (5 O)", "moved_from_there_Å": 0.07, "spin_in_s,_p_and_d": {"r²SCAN": "0.005 0.046 0.000", "LAK": "0.005 0.050 0.000", "HSE06": "0.006 0.043 0.000"}, "isotropic_coupling_MHz": {"r²SCAN": -49.0, "LAK": -50.4, "HSE06": -51.2}, "principal_values_MHz": {"r²SCAN": [-39.7, -39.8, -67.5], "LAK": [-41.0, -41.4, -68.9], "HSE06": [-42.0, -42.2, -69.3]}}, {"nucleus": "¹⁷O of atom 140", "neighbours_(and_how_many_O_each_metal_has)": "Ga at 1.87 Å (4 O), Zn at 1.95 Å (4 O), Zn at 1.95 Å (3 O), Zn at 2.22 Å (5 O)", "from_the_defect_Å": 3.2, "in_the_perfect_film": "Ga at 1.89 Å (5 O), Zn at 1.92 Å (4 O), Zn at 1.99 Å (4 O), Zn at 2.17 Å (5 O)", "moved_from_there_Å": 0.09, "spin_in_s,_p_and_d": {"r²SCAN": "0.004 0.023 0.000", "LAK": "0.004 0.028 0.000", "HSE06": "0.004 0.022 0.000"}, "isotropic_coupling_MHz": {"r²SCAN": -34.2, "LAK": -34.4, "HSE06": -34.6}, "principal_values_MHz": {"r²SCAN": [-29.5, -29.6, -43.4], "LAK": [-29.1, -29.2, -44.8], "HSE06": [-29.9, -30.1, -43.7]}}, {"nucleus": "¹¹⁵In of atom 2", "neighbours": "O at 2.02, 2.06, 2.09 and 2.10 Å; nearest metal In at 3.08 Å", "from_the_defect_Å": 2.66, "in_the_perfect_film": "O at 2.08, 2.12, 2.13, 2.13 and 2.36 Å; nearest metal In at 3.11 Å", "moved_from_there_Å": 0.6, "spin_in_s,_p_and_d": {"r²SCAN": "0.002 0.001 0.001", "LAK": "0.001 0.000 0.001", "HSE06": "0.002 0.001 0.001"}, "isotropic_coupling_MHz": {"r²SCAN": 48.2, "LAK": 22.2, "HSE06": 43.5}, "principal_values_MHz": {"r²SCAN": [45.2, 46.3, 53.1], "LAK": [19.4, 20.5, 26.6], "HSE06": [40.1, 41.0, 49.3]}}, {"nucleus": "¹¹⁵In of atom 21", "neighbours": "O at 2.06, 2.15, 2.20, 2.37 and 2.37 Å; nearest metal Ga at 3.30 Å", "from_the_defect_Å": 4.27, "in_the_perfect_film": "O at 2.05, 2.12, 2.16, 2.29 and 2.31 Å; nearest metal Ga at 3.08 Å", "moved_from_there_Å": 0.36, "spin_in_s,_p_and_d": {"r²SCAN": "0.002 0.001 0.000", "LAK": "0.002 0.000 0.000", "HSE06": "0.002 0.001 0.000"}, "isotropic_coupling_MHz": {"r²SCAN": 65.9, "LAK": 46.7, "HSE06": 58.8}, "principal_values_MHz": {"r²SCAN": [64.9, 65.0, 67.7], "LAK": [45.9, 46.0, 48.4], "HSE06": [57.7, 57.9, 61.0]}}], "ESR_pattern's_standard_deviation_mT": {"whole": {"r²SCAN": 11.6, "LAK": 7.8, "HSE06": 9.4}, "without_the_nucleus_that_adds_most": {"r²SCAN": 9.5, "LAK": 6.2, "HSE06": 7.2}}, "run_times": ["r²SCAN single point with spin, and hyperfine couplings, in VASP (167 atoms): 2,181 s on 16 vCPUs (AMD EPYC).", "LAK single point with spin, and hyperfine couplings, in VASP (167 atoms): 2,307 s on 16 vCPUs (AMD EPYC).", "HSE06 single point with spin, and hyperfine couplings, in VASP (167 atoms): 3,659 s on 32 vCPUs (AMD EPYC)."]}